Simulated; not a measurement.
{"formula": "Sn4TeSe3", "space_group": "Pm", "property": "spin–orbit splittings at the band edges", "method": {"name": "r²SCAN with spin–orbit coupling", "program": "dft", "known_error": "In our tests on 11 semiconductors with no atom heavier than tellurium, r²SCAN's split-off energies were typically 5% under the measured ones (in Carrier and Wei, arXiv:cond-mat/0403409), while its gaps are usually too narrow, and its spin splittings have had only one test against measurement (Sakano et al., arXiv:1205.3005)."}, "notes": ["The bands, and so the gap, were made self-consistent with spin–orbit coupling, with no atom moved.", "Coordinates of k are in the reciprocal axes of the conventional cell.", "The remaining notes are on the crystal's structure and ground state.", "Without spin–orbit coupling, a narrow gap in r²SCAN+rVV10 of a compound of Sb, Te, Hg or Tl can be too wide as well as too narrow."], "structure": {"cell": {"a": 4.674, "b": 4.191, "c": 11.659, "beta": 90.09}, "sites": [["Sn", "1a", 0, 0, 0], ["Sn", "1a", 0.2414, 0, 0.518], ["Sn", "1b", 0.4394, 0.5, 0.271], ["Sn", "1b", 0.7477, 0.5, 0.7769], ["Te", "1a", 0.8777, 0, 0.2507], ["Se", "1a", 0.3613, 0, 0.7504], ["Se", "1b", 0.3802, 0.5, 0.0362], ["Se", "1b", 0.8557, 0.5, 0.5462]], "relaxed_in": "r²SCAN+rVV10", "starting_structure": "a calculated one from the Materials Project"}, "values": {"r²SCAN_gap_without_the_coupling_eV": 0.73, "r²SCAN_gap_with_the_coupling_eV": 0.64, "valence_top_at": "near k = (0.42, 0, 0.33)", "conduction_bottom_at": "near k = (0, 0.33, 0.04)", "valence_spin_splitting_meV": 64, "conduction_spin_splitting_meV": 52}, "ground_state": {"method": "r²SCAN+rVV10", "program": "dft", "energy_above_hull_meV_per_atom": 14, "magnetic_order": "none"}, "notes_on_the_results": {"notes": ["Without the coupling, neither edge is a threefold level that lies clear of the other bands, so no split-off energy is given.", "Spins at the valence edge: the band's two branches lie 64 meV apart. The edge lies 0.145 Å⁻¹ from the zone-boundary point k = (0.5, 0, −0.5), where time reversal makes them meet, and 71 meV higher than the band there. That is more than the splitting, so the edge has been moved by something else, and no linear coefficient describes it. Close to that point the band's branches part by 2αk, with α of 0.68 eV Å along [0 1 0], 0.24 roughly along [1 0 0], and next to nothing at right angles to both, which doesn't count as the edge's.", "Spins at the conduction edge: the band's two branches lie 52 meV apart, with their spins roughly along [1 0 0]. The edge is a valley away from the k-points at which time reversal makes them meet, so it has no linear coefficient. Of such points the band comes nearest to the edge at Γ, 93 meV higher, near which its branches part by 2αk, with α of 0.24 eV Å along [1 0 2] and next to nothing across it."]}, "run_times": {"this_property": ["r²SCAN single point (8 atoms, 40 k-points): 23 s on 4 vCPUs (Intel Xeon).", "r²SCAN single point (8 atoms, 160 k-points): 18 s on 4 vCPUs (AMD EPYC).", "r²SCAN single point with band energies (8 atoms, 100 k-points, bands at 177 k-points): 16 s on 16 vCPUs (AMD EPYC).", "r²SCAN single point with band energies, 3 runs (8 atoms, 100 k-points): from 15 s (bands at 26 k-points) to 28 s (bands at 75 k-points) on 4 vCPUs (AMD EPYC), summing to 60 s.", "r²SCAN+SOC single point with band energies (8 atoms, 72 k-points, with a search for the band edges over many further k-points): 35 s on 16 vCPUs (AMD EPYC).", "Together these used 20 vCPU-minutes."]}}